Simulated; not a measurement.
{"title": "A matched pair for the selective deposition of SiGe or Ge: Ge₂H₆, with no inhibitor, on bare Si and on Al₂O₃", "precursor": "Ge₂H₆ [digermane]", "series": ["Selective deposition: each precursor, with no inhibitor, on two surfaces. The first is bare Si(100), with buckled dimers (p(2×2)), and the second is amorphous Al₂O₃ with 7.2 OH per nm²", "Selective deposition: Ge₂H₆ [digermane], with no inhibitor, on two surfaces. The first is bare Si(100), with buckled dimers (p(2×2)), and the second is each member in turn"], "method": "Plane-wave PAW DFT, on periodic slabs. Learned potentials quenched any glass and proposed the poses and paths, and r²SCAN+rVV10 refined the lowest, so it gives the structures, bond lengths and charges. The other functionals' energies are single points on those structures, with hybrids only where the slab has a gap. A lower pose or path may exist, and only a few sorts of first reaction were searched.", "known_errors": "Such calculations failed our test of whether they predict a measured selectivity. A kinetic rule, which we fixed beforehand, turned their energies into a call of growth on one surface, on the other, or with no selectivity. It was right for 22 of 50 published cases (44%), where always saying “no selectivity” is right for 25. Of the 25 selective cases it got 6 and had 3 backwards, and it called 9 of the other 25 selective. Where all the functionals agreed it was right for 19 of 38. On 24 further cases it got 11, as does that same guess. This tests the slabs, the energies and that rule together, and says nothing of any one energy's accuracy. The simpler comparisons of rates that are given here weren't tested themselves, and neither they nor the methods' agreement should be read as a forecast of whether or where a film grows. Each surface is one small, ideal patch, which is taken to stay as it is. A rate is that of the most reactive site that was found, however scarce, so a face with few such sites can seem as reactive as one with many. Steps, grain boundaries, dirt, later reactions, the precursor's decomposition in the gas and the growth of nuclei are left out, so a ratio of first steps' rates isn't a film's selectivity. This method's transition states missed our check against measurements: r²SCAN+rVV10 put 18 of 19, mostly of small molecules on silicon and metals, lower against the gas than experiments do, and was off by 0.38 eV on average (76% of their mean size, or 3.7 decades in a rate at 250 °C), and rev-vdW-DF2 by 0.30 eV (59%). A second check judged r²SCAN+rVV10's mean errors by pass marks that we fixed beforehand. Its measurements are mostly of small molecules, and its desorptions mostly of weakly bound ones, near 200 K. The 55 free-energy barriers to desorption from metals were 22% off, mostly too high, which passes, but is no better than guessing one value for all (rev-vdW-DF2 was 30% off, mostly too low, and misses). Without Au and Ag r²SCAN+rVV10's error is 32%, which would miss. The 31 on bare oxides and graphite were 18% off, which passes (rev-vdW-DF2 was 29% off, and misses). The 20 prefactors of desorption were 1.5 decades off, mostly too high, which only just passes, but is no better than guessing one value for all. The 16 free-energy barriers to a first reaction on metals were 26% off, mostly too low, which misses (rev-vdW-DF2 was 26% off, mostly too low, and misses). The 14 free-energy barriers to a layer's decomposition on metals were 51% off, mostly too high, which misses, and is no better than guessing one value for all (rev-vdW-DF2 was 50% off, and misses). The worst was four times too high, in a perfect layer that left its fragments no free site, and 3 more layers gave no value. The 10 chances that a precursor reacts at a collision were 4.2 decades off, too high in 8, which misses, and is no better than guessing one value for all (rev-vdW-DF2 was 4.0 decades off, too high in 8, and misses). About half of those references are our estimates from the dose that saturates a face, whereas the calculation is for its best site. The 12 chances that H₂ or CH₄ reacts at a collision with a metal were 1.6 decades off, too high in 12, which passes (rev-vdW-DF2 was 1.0 decades off, too high in 10, and passes). The 43 full layers' densities were 27% off, which misses. On metals the outcome was right for 42 of 43 molecules that react on heating, and 18 of 27 that leave whole, which misses. Another 5 of its slowest cases hadn't ended. No rate was checked for a precursor of Mo, Ru or Hf, on a native oxide, or for any precursor on a layer. The Al₂O₃ slab isn't in its lowest form. The values here count from the slab as it was prepared, unless they say otherwise.", "definitions": "Energies are electronic ones, in eV, with no zero-point term. A binding energy, a top and a reaction energy count from the surface and the molecule apart, and are negative where they lie lower. A reaction's top is its highest saddle, or what stands in for one, and its products may lie higher still. Its barrier is that top above the whole molecule's bound state, as it's given. No barrier was searched between that state and the gas or a path's start, so the desorption barrier is taken as the binding's size. A reaction's values are those of the site where its path was followed, and its product may lie lower at another. A table of the fastest reaction's rates takes each method's own fastest at each temperature. A star marks what is bound to the surface, and ·H a molecule or ligand that has taken up a hydrogen.", "rates": {"about": "Rates are by transition-state theory, from each named method's energies on r²SCAN+rVV10's structures, with a value for each temperature. The spread is the range of the methods' logarithms. rev-vdW-DF2 and optB88-vdW are close kin, so their agreement shows little. Gases are ideal, with their translation, rigid rotation, symmetry number and spin. Calculated vibrations are r²SCAN+rVV10's harmonic ones, of the whole molecule and of the surface's light atoms that it engages. A small imaginary one counts as real, and any under 50 cm⁻¹ is raised to that. Estimated vibrations come from a rule of ours, which turns a gas's rigid motions into soft vibrations and is fitted to calculated ones, so their prefactors are only typical ones. On 919 calculated states, most of them outside that fit, it misses the free energy's thermal part by 12% on average (about 13-fold in a rate at 280 °C), and by far more with bulky ligands, so it's shifted to match a like calculated state where there is one. Every site is taken to cover 0.2 nm², to match the calculated one, to ignore its neighbours and to trap each molecule that strikes it while it's empty. Desorption follows from that by detailed balance. “At once” marks a constant over kT/h, about 10¹³ s⁻¹, where this theory fails and no spread is given. A reaction's rate is how fast an unreacted site is converted for good, if that were its only reaction. A product can fall back until its by-product leaves, or until a further step uses it up, which is assumed to take a second. Only the time that a site spends unreacted is counted, so a rate can exceed that step's. The rate includes the wait for a molecule, so it can't exceed the collisions, and methods that all reach that limit may still differ on the barrier. Tunnelling, other conformers and a weakly bound molecule's free gliding are left out, so the spread isn't the whole error. These are single steps on an ideal face, and not rates of growth.", "celsius": [400, 500, 600], "pressures_Pa": {"precursor": 10}}, "surfaces": {"bare Si": {"is": "bare Si(100), with buckled dimers (p(2×2))", "note": "The p(2×2) buckling stands in for the real face's closely related c(4×2).", "slab's_band_edges_from_the_vacuum_eV": {"r²SCAN+rVV10": {"highest_filled": -5.35, "lowest_empty": -4.9}, "HSE06-D3(BJ)": {"highest_filled": -5.51, "lowest_empty": -4.7}}}, "Al₂O₃": {"is": "amorphous Al₂O₃ with 7.2 OH per nm²", "note": "This is one patch of 1.1 nm² of one glass, whose sites differ from each other and from other patches'.", "slab's_band_edges_from_the_vacuum_eV": {"r²SCAN+rVV10": {"highest_filled": -6.72, "lowest_empty": -2.14}, "HSE06-D3(BJ)": {"highest_filled": -7.6, "lowest_empty": -1.92}}}}, "precursor_on_the_clean_surfaces": {"bare Si": {"cell": "1.18 nm², 72 atoms before the gas, 2×2 k-points and 510 eV", "doubts": ["Scissions were searched for within a row of dimers. One across the trough between two rows is given only if a pose fell that way, and its top might be lower, as one molecule's was by 0.25 eV."], "whole_molecule": {"held_by": "one of its H, which bridges to the face's Si", "shortest_distances_Å": {"its H to the face's Si": 1.76}, "its_most_stretched_bond": "Ge–H, by 6%", "binding_energy_eV": {"r²SCAN+rVV10": -0.71, "rev-vdW-DF2": -0.67, "optB88-vdW": -0.77, "HSE06-D3(BJ)": -0.92, "spread": "0.25 eV (35%)"}, "vibrations": "calculated", "desorption": {"log10_prefactor_per_second_at_500_C": 15.6, "log10_rate_constant_per_second": {"r²SCAN+rVV10": [11.4, 11.9, 12.3], "rev-vdW-DF2": [11.6, 12.2, 12.6], "optB88-vdW": [10.9, 11.6, 12.0], "HSE06-D3(BJ)": [9.8, 10.6, 11.1], "spread": [1.8, 1.6, 1.5]}}}, "fastest_reaction_by_r²SCAN+rVV10_at_500_C": {"equation": "Ge₂H₆ → GeH₂(GeH₃)* + H*", "sort": "scission of its Ge–H bond", "lengths_at_its_top_Å": {"Ge–H, parting": 1.65, "Ge–Si, forming": 3.18, "H–Si, forming": 1.87}, "barrier_eV": {"r²SCAN+rVV10": 0.19, "rev-vdW-DF2": 0.2, "optB88-vdW": 0.23, "HSE06-D3(BJ)": 0.28, "spread": "0.09 eV (47%)"}, "top_eV": {"r²SCAN+rVV10": -0.52, "rev-vdW-DF2": -0.47, "optB88-vdW": -0.53, "HSE06-D3(BJ)": -0.64, "spread": "0.17 eV (33%)"}, "reaction_energy_eV": {"rev-vdW-DF2": -2.25, "optB88-vdW": -2.36, "HSE06-D3(BJ)": -2.56}, "vibrations": "calculated and estimated", "log10_prefactor_per_second_at_500_C": 14.1}, "other_reactions": [{"equation": "Ge₂H₆ → GeH₃* + GeH₃* (one of its paths)", "r²SCAN+rVV10": {"reaction_energy_eV": -2.58}, "notes_on_the_results": {"doubts": ["No path was found."]}}, {"equation": "Ge₂H₆ → GeH₃* + GeH₃* (one of its paths)", "doubts": ["Some of these results are doubtful; see the notes after them."], "r²SCAN+rVV10": {"top_eV": 0.0, "reaction_energy_eV": -2.58}, "notes_on_the_results": {"doubts": ["Another proposed path, which might be lower, came to nothing in DFT.", "Its reaction energy is that of a lower form of the product, to which no way was calculated."]}}]}, "Al₂O₃": {"cell": "1.11 nm², 111 atoms before the gas, 1×1 k-points and 540 eV", "doubts": ["Some of these results are doubtful; see the notes after them."], "whole_molecule": {"held_by": "1 dihydrogen bond between its H and the face's H", "shortest_distances_Å": {"its H to the face's H": 1.88}, "bader_charge_of_the_bound_molecule_e": 0.02, "binding_energy_eV": {"r²SCAN+rVV10": -0.64, "rev-vdW-DF2": -0.52, "optB88-vdW": -0.69, "HSE06-D3(BJ)": -0.76, "ωB97M-V": -0.71, "spread": "0.24 eV (38%)"}, "vibrations": "calculated", "desorption": {"log10_prefactor_per_second_at_500_C": 15.7, "log10_rate_constant_per_second": {"r²SCAN+rVV10": [12.2, 12.7, 13.0], "rev-vdW-DF2": [13.1, "at once", "at once"], "optB88-vdW": [11.8, 12.3, 12.7], "HSE06-D3(BJ)": [11.3, 11.9, 12.3], "ωB97M-V": [11.7, 12.2, 12.6], "spread": [1.8, null, null]}}}, "fastest_reaction_by_r²SCAN+rVV10_at_500_C": {"equation": "O–H* + Ge₂H₆ → O–GeH₂(GeH₃)* + H₂", "sort": "exchange of its H with the face's O–H", "lengths_at_its_top_Å": {"O–H, parting": 1.15, "Ge–H, parting": 1.84, "H–H, forming": 1.06, "Ge–O, forming": 3.48}, "barrier_eV": {"r²SCAN+rVV10": 1.42, "rev-vdW-DF2": 1.34, "optB88-vdW": 1.37, "HSE06-D3(BJ)": 1.54, "ωB97M-V": 1.69, "spread": "0.35 eV (25%)"}, "top_eV": {"r²SCAN+rVV10": 0.78, "rev-vdW-DF2": 0.82, "optB88-vdW": 0.68, "HSE06-D3(BJ)": 0.78, "ωB97M-V": 0.98, "spread": "0.30 eV (38%)"}, "reaction_energy_with_the_by_product_in_the_gas_eV": {"r²SCAN+rVV10": -0.51, "rev-vdW-DF2": -0.48, "optB88-vdW": -0.69, "HSE06-D3(BJ)": -0.49, "ωB97M-V": -0.58, "spread": "0.21 eV (41%)"}, "desorption_barrier_of_the_by_product_eV": {"r²SCAN+rVV10": 0.1, "rev-vdW-DF2": 0.1, "optB88-vdW": 0.13, "HSE06-D3(BJ)": 0.13, "ωB97M-V": 0.12, "spread": "0.03 eV (30%)"}, "vibrations": "calculated", "log10_prefactor_per_second_at_500_C": 11.4}, "other_reactions": [{"equation": "O–H* + Ge₂H₆ → O–GeH₃* + GeH₄", "r²SCAN+rVV10": {"top_eV": 0.73, "reaction_energy_with_the_by_product_in_the_gas_eV": -0.17}}, {"equation": "Ge₂H₆ → Ge₂H₅* + H*, with the H going to the face's O", "doubts": ["Some of these results are doubtful; see the notes after them."], "r²SCAN+rVV10": {"top_eV": 0.88, "reaction_energy_eV": 0.08}, "notes_on_the_results": {"doubts": ["At 500 °C its product mostly falls back.", "Its saddle is DFT's version of a proposed path's top, and wasn't joined to the reactants and the product, so a higher one may lie on the way.", "Its reaction energy is that of a lower form of the product, to which no way was calculated."]}}], "notes_on_the_results": {"doubts": ["One of the face's protons moved to, or well towards, another atom under the bound molecule. The binding includes that, and no barrier to it was searched for."]}}}, "comparison": {"about": "These are calculated steps on ideal slabs, and no forecast of whether or where a film grows, even where the methods agree. A rule that we built on such steps called 22 of 50 published cases of selective deposition rightly (44%), where always saying “no selectivity” gets 25. What follows comes from the same states as the rates above. The precursor's uptake is how often an empty site gains it for at least a second. Where the bound molecule stays that long, every collision is assumed to count, less any that a calculated saddle before that state turns back. Otherwise it's the collisions times the chance of its likeliest reaction that leaves its central atom there. It has a range where a product can fall back or carry that atom off, or where the whole molecule, if it ignored its neighbours, would fill most sites but leaves within a second, as the further step that uses that state up takes a second or no time. Where r²SCAN+rVV10 has a by-product leave within that second, its calculated exit is the further step, and gives no range.", "log10_of_the_precursor's_uptake_on_bare Si_over_that_on_Al₂O₃": {"r²SCAN+rVV10": [10.2, 9.3, "7.5 to 8.7"], "rev-vdW-DF2": [10.4, 8.6, "6.5 to 8.8"], "optB88-vdW": [9.4, 8.3, "6.3 to 8.1"], "HSE06-D3(BJ)": [9.1, 8.4, 7.0], "spread": [1.3, 1.0, 1.8]}, "at_500_C": "By r²SCAN+rVV10, on bare Si the precursor is taken up by reacting (Ge₂H₆ → GeH₂(GeH₃)* + H*), at about 10^4 s⁻¹. On Al₂O₃ the precursor is taken up by reacting (O–H* + Ge₂H₆ → O–GeH₂(GeH₃)* + H₂), at about 10^-5 s⁻¹. Its calculated uptake is at least tenfold faster on bare Si by all 4 methods."}, "run_times": {"about": "Measured hours of all the calculations that this pair draws on, most of which other records share. A card is a GPU.", "programs": ["dft", "dft", "PET-MAD-S 1.6.0", "simple-dftd3 1.7"], "r²SCAN+rVV10": {"core_hours": 180.86}, "rev-vdW-DF2": {"core_hours": 12.69}, "optB88-vdW": {"core_hours": 10.42}, "HSE06-D3(BJ)": {"core_hours": 37.33}, "ωB97M-V": {"core_hours": 64.32, "card_hours": 0.01}, "searches, and other runs": {"core_hours": 231.39, "card_hours": 0.24}}}